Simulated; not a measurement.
{"formula": "Sr3CuPtO6", "space_group": "C2/c", "property": "band gap and magnetic moments under pressure", "method": {"name": "r²SCAN, from cells of slightly less and more volume with the shape and atoms relaxed, at 0 K", "program": "dft", "known_error": "In our tests of r²SCAN on nine mostly stiff crystals without moments, the gap's dE/d ln V was on average 1.0 eV from the measured one and its dE/dP 7 meV per GPa, though a soft crystal's error per GPa can be many times that, and those tests say nothing of a magnet's slopes."}, "notes": ["The slopes leave out spin–orbit coupling, which can change them.", "The remaining notes are on the crystal's structure and ground state.", "r²SCAN can choose the wrong magnetic order, or give one to a crystal that really has none."], "caution": "Some of these results are doubtful; see the notes after them.", "values": {"gap_slope_with_pressure_meV_per_GPa": -2.8, "gap_slope_with_log_volume_eV": 0.3, "least_direct_gap_slope_with_log_volume_eV": 0.29, "log_moment_slope_with_log_volume": 0.15, "hydrostatic_bulk_modulus_GPa": 107}, "structure": {"cell": {"a": 9.344, "b": 9.744, "c": 6.687, "beta": 91.55}, "sites": [["Sr", "4e", 0, 0.1008, 0.25], ["Sr", "8f", 0.1855, 0.426, 0.3768], ["Cu", "4e", 0, 0.6943, 0.25], ["Pt", "4c", 0.25, 0.25, 0], ["O", "8f", 0.0557, 0.3382, 0.0358], ["O", "8f", 0.146, 0.072, 0.9288], ["O", "8f", 0.2091, 0.3134, 0.7151]], "relaxed_in": "r²SCAN", "starting_structure": "a measured one from the Crystallography Open Database"}, "ground_state": {"method": "r²SCAN", "program": "dft", "energy_above_hull_meV_per_atom": 0, "band_gap_eV": 1.39, "band_gap_with_spin_orbit_eV": 1.33, "magnetic_order": "antiferromagnetic"}, "notes_on_the_results": {"notes": ["With 2% less and more volume (steps of 0.02 in ln V), and the shape and atoms relaxed, in the same magnetic order, the pressure changes by +2.24 and −2.05 GPa, which is a bulk modulus of 107 GPa. Each 1% of volume changes a by 0.32%, b by 0.40% and c by 0.28%, and the angles too.", "The r²SCAN gap changes by −6 meV when squeezed and by +6 meV when stretched, so dE/d ln V is 0.30 eV and dE/dP is −2.8 meV per GPa.", "The least direct gap changes by −6 meV when squeezed and by +6 meV when stretched, so its dE/d ln V is 0.29 eV and its dE/dP is −2.7 meV per GPa.", "The integral of the spin density's size, which is 0.10 μB per atom, changes by −0.31% when squeezed and by +0.29% when stretched, so d ln m/d ln V is 0.15.", "A slope of under 1 eV in the volume is within the method's error, so even its sign is unsure.", "The remaining notes are on the crystal's structure and ground state.", "Without a U, the gap in r²SCAN of a compound with moments on an open d shell can be several times too narrow."]}, "run_times": {"this_property": ["r²SCAN relaxation in a fixed cell, 9 runs (44 atoms, 64 k-points, spin-polarised): from 1.7 min (2 steps) to 3.4 min (5 steps) on 16 vCPUs (AMD EPYC), summing to 23 min.", "r²SCAN single point with band energies, 3 runs (44 atoms, 64 k-points, bands at 57 k-points, spin-polarised): 1.7 to 2.0 min each on 16 vCPUs (AMD EPYC), summing to 5.6 min.", "Together these used 7.7 vCPU-hours."]}}